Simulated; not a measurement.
{"formula": "Ca2IrPt3Ga4", "space_group": "P-4m2", "property": "Bader charges", "method": {"name": "r²SCAN, with Bader's analysis of the density", "program": "our DFT code", "known_error": "In our tests on over 100 crystals, our DFT code's and VASP's mean charges of an element differed by 0.01 e in the median, and by about 0.3 e at most, in perchlorates, where our DFT code's match a calculation with all the electrons."}, "notes": ["Sites are numbered by element in the order of the structure's list, and are given only where an element's atoms differ by 0.05 e or more.", "A Bader charge is not an oxidation state: in a salt it's usually smaller, and in an alloy it also counts how the atoms share the space.", "Our own script averages the atoms' charges, and gives any maximum of the density on a bond between two like atoms of a non-metal or metalloid to those atoms.", "Electrons between the atoms, as in an electride, count as an atom's unless the density has a maximum there.", "The values leave out spin–orbit coupling."], "values": {"mean_charges_e": {"Ca": 1.47, "Ir": -0.96, "Pt": -1.34, "Ga": 0.51}, "charges_of_unlike_sites_e": {"Pt1": -0.99, "Pt2": -1.51, "Ga1": 0.55, "Ga2": 0.55, "Ga3": 0.47}, "mean_basin_volumes_Å3": {"Ca": 13.5, "Ir": 23.0, "Pt": 26.0, "Ga": 14.3}}, "structure": {"cell": {"a": 4.212, "c": 10.437}, "sites": [["Ca", "2g", 0, 0.5, 0.2415], ["Ir", "1a", 0, 0, 0], ["Pt", "1b", 0.5, 0.5, 0], ["Pt", "2g", 0, 0.5, 0.6345], ["Ga", "1c", 0.5, 0.5, 0.5], ["Ga", "1d", 0, 0, 0.5], ["Ga", "2g", 0, 0.5, 0.8722]], "relaxed_in": "r²SCAN", "starting_structure": "a calculated one from the Alexandria database"}, "ground_state": {"method": "r²SCAN", "program": "our DFT code", "energy_above_hull_meV_per_atom": 0, "magnetic_order": "none"}, "run_times": {"this_property": ["Our DFT code, r²SCAN single point with Bader charges (10 atoms, 486 k-points): 47 s on 4 vCPUs (AMD EPYC)."]}}